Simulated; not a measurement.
{"formula": "Bi2(SO4)3", "space_group": "C2/c", "property": "surface energy and band edges", "of": {"face": "(2 0 -1)", "termination": "O, with O at 0.52 Å and 2 O at 0.65 Å beneath it as cut"}, "method": {"name": "r²SCAN on a slab, with HSE06 for the band edges that are marked so", "program": "dft", "known_error": "In our tests on ten faces, ionisation energies were on average 0.4 eV off in HSE06 and 0.8 in r²SCAN, and up to 1.1 and 1.7 too low (MgO), and seven faces' affinities 0.3 and 0.4 eV off on average, and up to 0.9 and 1.2; the surface energy is untested."}, "notes": ["The band edges are the crystal's own, and leave out the face's states in the gap.", "The slab is bare and stoichiometric. A learned potential (PET-OMat) chose its cut and starting positions, from which r²SCAN relaxed it, with its middle held. A reconstruction may have been missed.", "The remaining notes are on the crystal's structure and ground state.", "With spin–orbit coupling a gap in r²SCAN is usually too narrow, so it needn't be nearer the real one than the gap without."], "caution": "The crystal's structure or ground state is in some doubt; see the notes after the results.", "values": {"surface_energy_J_per_m2": 0.28, "ionisation_energy_eV": 8.51, "electron_affinity_eV": 3.47, "ionisation_energy_hse06_eV": 9.29, "electron_affinity_hse06_eV": 3.27, "gap_at_face_eV": 4.42, "filled_surface_states_above_valence_top_eV": 0.31, "empty_surface_states_below_conduction_bottom_eV": 0.3, "tensile_surface_stress_averaged_over_directions_N_per_m": 0.6, "outer_atoms_move_out_from_slab_middle_A": {"O": -0.05}}, "structure": {"cell": {"a": 17.426, "b": 6.807, "c": 8.354, "beta": 101.53}, "sites": [["Bi", "8f", 0.1498, 0.1051, 0.0527], ["S", "4e", 0, 0.9295, 0.25], ["S", "8f", 0.189, 0.4088, 0.6937], ["O", "8f", 0.0214, 0.1906, 0.8993], ["O", "8f", 0.0693, 0.0559, 0.2439], ["O", "8f", 0.1425, 0.409, 0.166], ["O", "8f", 0.1517, 0.2544, 0.5847], ["O", "8f", 0.1982, 0.3522, 0.8698], ["O", "8f", 0.2285, 0.056, 0.3261]], "relaxed_in": "r²SCAN", "starting_structure": "a calculated one from the Materials Project", "slab": {"atoms": 102, "thickness_A": 19.8, "surface_cell": {"a": 6.81, "b": 11.32, "gamma": 72.5}}}, "ground_state": {"method": "r²SCAN", "program": "dft", "energy_above_hull_meV_per_atom": 0, "magnetic_order": "none"}, "notes_on_the_results": {"notes": ["The cut breaks 5.4 Bi–O (2.35 to 2.53 Å) bonds per nm², besides 2.7 Bi–O (2.78 Å) contacts, for the two new faces together.", "The values leave out spin–orbit coupling, which takes the crystal's gap from 5.03 to 3.91 eV, and can move both band edges.", "The remaining notes are on the crystal's structure and ground state.", "Learned potentials relaxed some other structures of this formula and put them higher, and DFT didn't calculate them, so one may still be lower.", "Without spin–orbit coupling, a wide gap in r²SCAN of an oxide of Bi is typically within about 10% of the measured edge of absorption."]}, "run_times": {"this_property": ["The learned potential PET-OMat, first guess at the structure, which DFT may not use (34 atoms): 15 s on 4 vCPUs (AMD EPYC).", "The learned potential PET-OMat, screening and relaxations of candidate slabs, 4 runs: from 2.2 min (at most 128 atoms, 1 face) to 21 min (at most 128 atoms, 13 faces) on 16 vCPUs (AMD EPYC), summing to 33 min.", "r²SCAN relaxation in a fixed cell, 6 runs (6 k-points, cell with vacuum): from 2.9 min (68 atoms, 13 steps) to 5.7 min (102 atoms, 10 steps) on 16 vCPUs (AMD EPYC), summing to 24 min.", "r²SCAN single point, 9 runs (cell with vacuum): from 17 s (68 atoms, 9 k-points) to 69 s (102 atoms, 9 k-points) on 16 vCPUs (AMD EPYC), summing to 5.2 min.", "r²SCAN single point, 3 runs (34 atoms): from 14 s (3×3×3 k-mesh) to 23 s (24 k-points) on 4 vCPUs (AMD EPYC), summing to 52 s.", "r²SCAN single point with band energies, 3 runs (102 atoms, cell with vacuum): from 1.8 min (9 k-points, bands at 16 k-points) to 2.5 min (6 k-points, bands at 17 k-points) on 16 vCPUs (AMD EPYC), summing to 6.5 min.", "r²SCAN single point with band energies (34 atoms, 15 k-points, bands at 1 k-point): 11 s on 4 vCPUs (AMD EPYC).", "HSE06 single point with band energies (34 atoms, 15 k-points, bands at 4 k-points): 2.2 min on 16 vCPUs (AMD EPYC).", "HSE06 single point, 3 runs (68 atoms, 4 k-points, cell with vacuum): 15 to 54 min each on 16 vCPUs (AMD EPYC), summing to 2.0 h.", "Together these used 51 vCPU-hours.", "These runs were for 3 cuts of its faces together."]}}